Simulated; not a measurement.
{"formula": "NiTa2O6", "space_group": "P4_2/mnm", "property": "the electronic and static permittivities, Born charges and optical vibrations at Γ", "method": {"name": "the dielectric response, starting from the crystal as relaxed in r²SCAN+D4", "program": "our DFT code", "run_in": "PBEsol+U", "as_run": ["Perturbation theory here doesn't take r²SCAN+D4 with spin, so the crystal was relaxed again in PBEsol+U, with a U of 6.2 eV on Ni. Its cell is then 0.7% larger, and its gap on the k-mesh is 2.94 eV."], "in_general": "Perturbation theory gives the electronic permittivity and Born charges, without dispersion corrections. Where it can't take the ground state's functional, the crystal is relaxed in another. Harmonic vibrations give the ions' part. Against measurements, r²SCAN's electronic permittivity was typically 5% off (HSE06's 2%), at worst 31% high or 66% low, and the top frequency 3%. Across 120 crystals, r²SCAN's static permittivity was typically 4% off below 20, and 21% above. Our DFT code gives the electrons' response and force constants. A repeat uses VASP. Our own scripts take slopes where VASP gives only forces or Berry phases, impose symmetry and sum rules, find the modes, and apply Gonze and Lee's formulas.", "caveats": ["In our tests on other crystals, without a U, PBEsol's electronic permittivity was typically 10% above measurement, and more at narrow gaps."]}, "notes": ["Our DFT code calculated the response to a field and the vibrations at Γ by perturbation theory in PBEsol+U, for the relaxed crystal, in its magnetic order and averaged over that order's domains."], "structure": {"cell": {"a": 4.718, "c": 9.076}, "sites": [["Ni", "2a", 0, 0, 0], ["Ta", "4e", 0, 0, 0.3313], ["O", "4f", 0.3089, 0.3089, 0], ["O", "8j", 0.2974, 0.2974, 0.3265]], "relaxed_in": "r²SCAN+D4", "starting_structure": "a measured one from the Crystallography Open Database"}, "values": {"electronic_permittivity": 5.66, "static_permittivity": 30.6, "refractive_index": 2.378, "birefringence": 0.113, "lowest_optical_vibration_at_Γ_in_cm⁻¹": 32, "highest_vibration_at_Γ_without_the_longitudinal_shift_in_cm⁻¹": 871, "highest_vibration_at_Γ_with_the_longitudinal_shift_in_cm⁻¹": 871}, "notes_on_the_results": {"notes": ["Perturbation theory here doesn't take r²SCAN+D4 with spin, so the crystal was relaxed again in PBEsol+U, with a U of 6.2 eV on Ni. Its cell is then 0.7% larger, and its gap on the k-mesh is 2.94 eV. In our tests on other crystals, without a U, PBEsol's electronic permittivity was typically 10% above measurement, and more at narrow gaps.", "Electronic permittivity ε∞, with the ions held: 5.48 in the plane of a and b and 6.02 along c, with a mean of 5.66. Well below the gap and above the vibrations, the mean gives a refractive index of 2.378, and the birefringence is 0.113, with the higher index for a field along c.", "Born charges in e, as means over directions: Ni +2.33 (principal values +1.87, +2.54 and +2.59), Ta +7.35 (principal values +6.13, +7.89 and +8.04), O1 −2.69 (principal values −4.06, −2.81 and −1.19), O2 −2.92 (principal values −5.32, −2.20 and −1.24).", "Static permittivity, with the ions free and the cell held: 28.4 in the plane of a and b and 35.2 along c, with a mean of 30.6. Of the 25.0 that the ions add to the mean, 8.41 comes from the vibration at 278 cm⁻¹ (kinetic energy 73% O and 20% Ni), 6.60 from that at 235 cm⁻¹ (39% Ni, 35% O and 26% Ta) and 2.77 from that at 192 cm⁻¹ (61% Ni, 25% Ta and 14% O). The polar vibrations' mean frequency, weighted by what each adds and taken over inverse squares, is 256 cm⁻¹.", "Optical vibrations at Γ, without the longitudinal shift, run from 32 to 871 cm⁻¹, and number 51. The lowest one's kinetic energy is 99% Ta, and the highest one's 99% O. With the field that a long polar wave brings, the polar vibrations reach 859 cm⁻¹ at most, so the highest frequency is still the 871 of one that isn't polar."]}, "run_times": {"this_calculation": ["Our DFT code, PBEsol+U single point (36 atoms, 24 k-points, spin-polarised): 1.8 min on 4 vCPUs (AMD EPYC).", "Our DFT code, PBEsol+U single point (36 atoms, 90 k-points, spin-polarised): 56 s on 16 vCPUs (AMD EPYC).", "Our DFT code, PBEsol+U relaxation (36 atoms, 24 k-points, spin-polarised, 6 steps): 48 s on 16 vCPUs (AMD EPYC).", "Our DFT code, PBEsol+U single point with band energies, 2 runs (36 atoms, 90 k-points, spin-polarised): 50 s (bands at 15 k-points) and 1.8 min (bands at 55 k-points) on 16 vCPUs (AMD EPYC).", "Our DFT code, PBEsol+U DFPT Γ-point phonons, permittivity and Born charges with their ground state (36 atoms, 24 k-points, 96-point k-mesh for the field's response in a reduced basis, spin-polarised): 58 min on 16 vCPUs (AMD EPYC).", "Together these used 17 vCPU-hours."]}}